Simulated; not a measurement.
{"formula": "Rb3NaRu2O8", "space_group": "P-3m1", "property": "band gap and magnetic moments under pressure", "method": {"name": "r²SCAN, from cells of slightly less and more volume with the shape and atoms relaxed, at 0 K", "program": "dft", "known_error": "In our tests of r²SCAN on nine mostly stiff crystals without moments, the gap's dE/d ln V was on average 1.0 eV from the measured one and its dE/dP 7 meV per GPa, though a soft crystal's error per GPa can be many times that, and those tests say nothing of a magnet's slopes."}, "notes": ["The remaining notes are on the crystal's structure and ground state.", "r²SCAN can choose the wrong magnetic order, or give one to a crystal that really has none."], "caution": "Some of these results are doubtful; see the notes after them.", "values": {"gap_slope_with_pressure_meV_per_GPa": -9.3, "gap_slope_with_log_volume_eV": 0.27, "least_direct_gap_slope_with_log_volume_eV": 0.29, "log_moment_slope_with_log_volume": 0.05, "hydrostatic_bulk_modulus_GPa": 29.4}, "structure": {"cell": {"a": 6.053, "c": 7.913}, "sites": [["Rb", "1a", 0, 0, 0], ["Rb", "2d", "1/3", "2/3", 0.3469], ["Na", "1b", 0, 0, 0.5], ["Ru", "2d", "1/3", "2/3", 0.7821], ["O", "2d", "1/3", "2/3", 1.0025], ["O", "6i", 0.1771, 0.8229, 0.6935]], "relaxed_in": "r²SCAN", "starting_structure": "a calculated one from the Materials Project"}, "ground_state": {"method": "r²SCAN", "program": "dft", "energy_above_hull_meV_per_atom": 1, "band_gap_eV": 1.26, "magnetic_order": "antiferromagnetic"}, "notes_on_the_results": {"notes": ["With 2% less and more volume (steps of 0.02 in ln V), and the shape and atoms relaxed, in the same magnetic order, the pressure changes by +0.62 and −0.56 GPa, which is a bulk modulus of 29.4 GPa. Each 1% of volume changes a by 0.37% and c by 0.25%.", "The r²SCAN gap changes by −6 meV when squeezed and by +5 meV when stretched, so dE/d ln V is 0.27 eV and dE/dP is −9.3 meV per GPa.", "The least direct gap changes by −6 meV when squeezed and by +6 meV when stretched, so its dE/d ln V is 0.29 eV and its dE/dP is −9.7 meV per GPa.", "The integral of the spin density's size, which is 0.30 μB per atom, changes by −0.10% when squeezed and by +0.09% when stretched, so d ln m/d ln V is 0.05.", "A slope of under 1 eV in the volume is within the method's error, so even its sign is unsure.", "The remaining notes are on the crystal's structure and ground state.", "Without a U, the gap in r²SCAN of a compound with moments on an open d shell can be several times too narrow.", "The ground state leaves out spin–orbit coupling, which is strong on Ru, and can change or remove the moments, and with them the order and any gap."]}, "run_times": {"this_property": ["r²SCAN relaxation in a fixed cell, 7 runs (28 atoms, 72 k-points, spin-polarised): from 29 s (2 steps) to 54 s (4 steps) on 16 vCPUs (AMD EPYC), summing to 5.3 min.", "r²SCAN single point with band energies, 3 runs (28 atoms, 72 k-points, bands at 37 k-points, spin-polarised): 23 to 35 s each on 16 vCPUs (AMD EPYC), summing to 85 s.", "Together these used 1.8 vCPU-hours."]}}